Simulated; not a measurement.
{"formula": "Rb2Cr2NpS6", "space_group": "C2/m", "property": "magnetic ground state among collinear orders", "method": {"name": "r²SCAN", "program": "dft", "known_error": "On compounds of Ce, Yb and the actinides in our tests, it told rightly whether a magnet has a net moment or is an antiferromagnet in 29 of 41, and gave moments to 30 of 43 that have no magnetic order."}, "notes": ["The moments are spins alone, and a site's is that within a sphere whose radius is about 0.4 of its atom's shortest bond.", "A label such as S1 counts that element's sites, in the structure's order.", "The values with spin–orbit coupling rest on a further run, with no atom moved and the spins started along c. All the others leave it out. A small change in an actinide's spin doesn't show that the coupling matters little.", "A partly filled 5f shell has several states in r²SCAN, and a calculation can end in one that is up to 0.1 eV per atom above the lowest, with another gap and another ranking of the magnetic orders.", "The moments on neptunium are the spins alone, without the orbital moment, which opposes the spin and is usually as large or larger. The real moments on neptunium, and their order, may be quite different, or they may vanish.", "The fillings of the 5f orbitals in these states weren't compared, so some of the difference between them may not be a coupling of the spins.", "r²SCAN puts the filled 5f levels of neptunium too high and the empty ones too low, so the real gap may be much wider than r²SCAN's."], "caution": "Some of these results are doubtful; see the notes after them.", "structure": {"cell": {"a": 6.343, "b": 11.131, "c": 8.068, "beta": 104.5}, "sites": [["Rb", "4g", 0, 0.1624, 0], ["Cr", "4h", 0, 0.3334, 0.5], ["Np", "2c", 0, 0, 0.5], ["S", "4i", 0.307, 0, 0.3231], ["S", "8j", 0.235, 0.1806, 0.6743]], "relaxed_in": "r²SCAN", "starting_structure": "a calculated one from the Alexandria database"}, "values": {"magnetic_order": "antiferromagnetic", "kind_of_order_is_decided_in_this_method": true, "net_moment_μB_per_formula_unit": 0.0, "site_moments_μB": {"Cr": [2.81, -2.81], "Np": [3.05, -3.05], "S1": [0.09, -0.09], "S2": [0.09, -0.09]}, "with_spin_orbit": {"sizes_of_spin_moments_μB": {"Cr": 2.81, "Np": 2.88}}, "without_it_on_the_same_k_points": {"sizes_of_spin_moments_μB": {"Cr": 2.81, "Np": 3.04}}, "list_of_orders": [{"order": "the ground state's order (spins opposed in none of the Cr–Np pairs at 3.66 Å, none of the Cr–Cr pairs at 3.66 Å and all at 8.09 Å)", "energy_meV_per_magnetic_atom": -55}, {"order": "spins opposed in none of the Cr–Np pairs at 3.66 Å, all of the Cr–Cr pairs at 3.66 Å and none at 8.09 Å", "energy_meV_per_magnetic_atom": -23}, {"order": "spins opposed in none of the Cr–Np pairs at 3.66 Å, all of the Cr–Cr pairs at 3.66 Å and all at 8.09 Å", "energy_meV_per_magnetic_atom": -23}, {"order": "Cr opposed to Np (spins opposed in all of the Cr–Np pairs at 3.66 Å, none of the Cr–Cr pairs at 3.66 Å and none at 8.09 Å)", "energy_meV_per_magnetic_atom": -9.2}, {"order": "parallel spins", "energy_meV_per_magnetic_atom": 0}]}, "ground_state": {"method": "r²SCAN", "program": "dft", "energy_above_hull_meV_per_atom": 0}, "notes_on_the_results": {"notes": ["By their coarse meshes of k-points, the list's energies can be several meV off.", "Spins are parallel out to 7.42 Å, and opposed in all of the Cr–Cr pairs at 8.07 Å and in all of the Np–Np pairs at 8.07 Å. The spins form alternating (001) layers, 7.8 Å apart.", "This is the lowest state found from 15 collinear starts. The list's distances and energies, per Cr or Np atom, are from rougher runs with fewer k-points, on the structure relaxed from parallel spins. With the two compared states relaxed and with the full k-points, this state lies 57 meV per Cr or Np atom below parallel spins. The list leaves out further states, from −9.2 up."]}}